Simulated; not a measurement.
{"formula": "La2Pd2Sn", "space_group": "P4/mbm", "property": "electric field gradients and quadrupole couplings", "method": {"name": "r²SCAN", "program": "our DFT code", "known_error": "In our tests on 74 crystals, 83 quadrupole couplings of various elements lay typically 10% from the measured ones, and within 25% four times in five, though small ones can be far off."}, "notes": ["The gradients are for atoms at rest. Vzz is the tensor's principal value of largest size. A coupling is the size of eQVzz/h, for the isotope's tabulated quadrupole moment Q (Stone, IAEA, INDC(NDS)-0833, 2021).", "Spin–orbit coupling is left out, which can move the gradients at and beside Sn. In our tests it moved some heavy elements' by next to nothing, and Bi's in Bi₂Se₃ by over half.", "The gradient at Pd is what is left of large parts that cancel. In our repeats of gradients over 0.3 × 10²¹ V/m² that passed our other checks, our DFT code's and VASP's sizes differed by over a quarter at 3 of 36 sites of Pd and 12 of 55 of Pt."], "caution": "Some of these results are doubtful; see the notes after them.", "values": {"sites": {"La": {"Vzz_1e21_V_per_m2": -3.47, "asymmetry": 0.19, "Vzz_axis": "along c", "isotope": "139La", "quadrupole_coupling_size_MHz": 17.3, "highest_NQR_line_MHz": 3.69}, "Pd": {"Vzz_1e21_V_per_m2": 14.3, "asymmetry": 0.32, "isotope": "105Pd", "quadrupole_coupling_size_MHz": 229, "highest_NQR_line_MHz": 67.3}, "Sn": {"Vzz_1e21_V_per_m2": 7.02, "asymmetry": 0.0}}}, "structure": {"cell": {"a": 7.899, "c": 3.972}, "sites": [["La", "4g", 0.1796, 0.6796, 0], ["Pd", "4h", 0.374, 0.874, 0.5], ["Sn", "2b", 0, 0, 0.5]], "relaxed_in": "r²SCAN", "starting_structure": "a calculated one from the Open Quantum Materials Database"}, "ground_state": {"method": "r²SCAN", "program": "our DFT code", "energy_above_hull_meV_per_atom": 0, "magnetic_order": "none"}, "notes_on_the_results": {"notes": ["At Pd and Sn, a coarser mesh of k-points may change the gradient by up to a quarter, or by 0.04 × 10²¹ V/m² where it is small."]}, "run_times": {"this_property": ["Our DFT code, r²SCAN single point with electric field gradients (10 atoms, 1,584 k-points): 24 s on 16 vCPUs (AMD EPYC).", "Our DFT code, r²SCAN single point with electric field gradients (10 atoms, 704 k-points): 38 s on 4 vCPUs (AMD EPYC).", "Together these used 8.9 vCPU-minutes."]}}